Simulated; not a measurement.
{"formula": "Hg2GeO4", "space_group": "Fddd", "property": "point defect", "of": {"defect": "Li on Hg's site"}, "method": {"name": "r²SCAN+rVV10 supercell at one k-point, searched from several starting structures in PBEsol, relaxed in VASP, given its energies by single points in our DFT code, corrected for its size, and set against HSE06's band edges", "program": "VASP 6.6.1 for the supercells' structures, with our DFT code for their energies, our DFT code for the band edges and the permittivity, and pydefect 0.10.1 for the correction", "known_error": "Twenty-four acceptors' levels were 0.26 eV from measured ones on average, and mostly too deep, and localised holes were up to 0.8 eV too deep; formation energies were 0.5 eV off for Schottky and Frenkel pairs, nearly all in halides, and a like calculation of neutral oxygen vacancies was 0.8 eV off. All those tests but the oxygen vacancies' had VASP's energies for the supercells, and not our DFT code's. The cells weren't relaxed again in our DFT code, which would usually change the energies only slightly."}, "notes": ["Charges from +3 to −1 were calculated, in a supercell of 56 atoms whose images lie 10.2 Å apart. There, at one mean-value k-point, away from Γ, VASP relaxed 19 defect structures with PBEsol, and then, with r²SCAN+rVV10, the best at each charge that the defect held. A relaxation stops, often at its first step in the second functional, once it is predicted to gain under 4 meV more in the first or 8 meV in the second, and that gain is counted. One that runs out of steps may have up to 50 meV left. The size correction (after Kumagai and Oba) uses a static permittivity of 8.8 to 14.6 by axis.", "This Li has no valence electron left to give once the defect's charge is −1, so at +1 the further holes are on the host's atoms. Only the nearest neighbours are listed, so longer bonds may be left out.", "The remaining notes are on the crystal's structure and ground state.", "The gap in r²SCAN+rVV10 is typically 20 to 30% too narrow, by our tests."], "caution": "Some of these results are doubtful; see the notes after them.", "values": {"host_band_gap_eV": 2.29, "stable_charges": null, "transition_levels": [{"charges": "+1/0", "above_valence_band_eV": null, "below_conduction_band_eV": null}, {"charges": "0/-1", "above_valence_band_eV": null, "below_conduction_band_eV": null}], "formation_energy_with_fermi_level_at_valence_band_top_eV": {"+1": null, "0": 2.14, "-1": 2.98}, "formation_energy_with_fermi_level_in_mid_gap_eV": 1.83, "growth_for_these_energies": {"chemical_potentials_from_elements_at_0_K_eV": {"Li": -3.26, "Hg": -0.01}, "in_equilibrium_with": ["the phases into which the crystal would decompose, in its place", "solid GeO₂ from the Materials Project", "solid HgO from the Materials Project", "solid Hg₆Ge₂O₇ (structure by analogy)", "solid Li₂GeO₃ (structure by analogy)"]}, "unpaired_electrons": {"+1": null, "0": 1, "-1": 0}}, "structure": {"origin_choice": 2, "cell": {"a": 6.639, "b": 10.483, "c": 11.529}, "sites": [["Hg", "16f", 0.125, 0.4512, 0.125], ["Ge", "8a", 0.125, 0.125, 0.125], ["O", "32h", 0.0187, 0.268, 0.4584]], "relaxed_in": "r²SCAN+rVV10", "starting_structure": "a measured one from the Crystallography Open Database"}, "ground_state": {"method": "r²SCAN+rVV10", "program": "our DFT code", "energy_above_hull_meV_per_atom": 18, "magnetic_order": "none"}, "notes_on_the_results": {"notes": ["Aligned by the mean electrostatic potential, HSE06's valence-band top lies 0.64 eV below r²SCAN+rVV10's, and its conduction-band bottom 0.28 eV above r²SCAN+rVV10's, whose gap is 1.37 eV with the supercell's settings. These values leave out spin–orbit coupling, which hardly changes the ground state's gap. Unless it is said below, a deep level stays put while those edges move, so its depth changes by that edge's shift.", "The formation energies and levels are from single points in our DFT code with r²SCAN+rVV10, at the same k-point, on the structures that VASP relaxed: the perfect cell's and the defect's at charges of +3, +2, +1, 0 and −1, and also as the trapped hole distorts it. The elements' energies are our DFT code's too, as the chemical potentials are. The structures, the spins, the orbitals that decide which states count and the relaxation that follows a capture are VASP's. So are r²SCAN's own gap and band edges above, and the energy by which the perfect crystal traps a carrier, which therefore compares only roughly with the energies here.", "The level (+1/0) isn't settled, since if the localised hole comes out too deep, it comes out too near the valence band. At the level (0/−1) the hole is localised on and around one O (one with 1 Ge and 1 Li neighbours). Its energy is taken from the orbital that it empties, in the distorted cell with that orbital filled, since r²SCAN would spread it out, and moves with the valence-band top from r²SCAN to HSE06. In our tests holes that spread this far over their neighbours came out 0.2 to 0.3 eV too deep in a cell of the usual size.", "At a charge of −1, it has 4 O at 2.00 to 2.19 Å, where Hg had 2 O at 2.07 Å, and lies 0.5 Å off the site. At a charge of +1, it has 4 O at 1.94 to 2.16 Å, where Hg had 2 O at 2.07 Å, and lies 0.5 Å off the site, and 2 O atoms have moved 1.0 Å towards the defect's site, and two O have formed a bond of 1.52 Å. At a charge of 0 the defect has the localised hole. 31% of its orbital is on one O, with 27% on one Hg and 17% in all on two more O nearby. The first O's bond to Ge, of 1.75 Å, lengthens by 0.05 Å, and its bond to Li, of 2.00 Å, lengthens by 0.11 Å.", "By these energies the crystal can't form from O₂ at 1000 K and 1 bar (−1.10 eV for O), so, of the growths that its competing phases allow, the one that needs the least of that gas is taken, whether or not it is the best. These energies put the crystal 18 meV per atom above its competing phases of other formulas, which is within the functional's error, so it is taken as level with them, which narrows the chemical potentials' range or fixes them.", "The following capture's numbers are only for information, and aren't settled, since the carrier is loosely trapped, and in GaN such a one's emission came out 0.8 eV too low. At a charge of 0 the defect can capture an electron from the conduction-band bottom, which frees 1.45 eV. The atoms then move, by 3.8 amu^½ Å in mass-weighted distance, and give 0.61 eV to phonons, so the emission peaks at 0.84 eV. Of that relaxation, 0.23 eV is the correction for the cell's size, mostly for the ions' polarisation beyond it. The motion and its forces are only those within the cell. By the forces that set off that motion, the phonons' mean energy is 59 meV, and so the Huang–Rhys factor is 10. That makes the band 0.45 eV wide at half its height in the cold, and 0.50 eV at 300 K. The two states' parabolas cross 0.29 eV up, which is the classical barrier to capture without light. Any error in HSE06's gap passes into these energies.", "A state at a charge of +3 isn't counted, since this method can't put a further, loosely held hole on the same footing as the trapped first one.", "By this method a hole also traps itself in the perfect crystal, by perhaps 0.29 eV, so no more than the rest of its depth binds it to the defect.", "With two or more holes, this defect may have a lower structure than the search found, since two O atoms can then bond, and not every pair was tried. So the values that this is likeliest to change aren't given, and the others are for the structures that were found.", "The remaining notes are on the crystal's structure and ground state.", "Learned potentials relaxed some other structures of this formula and put them higher, and DFT didn't calculate them, so one may still be lower."]}, "run_times": {"this_property": ["Our DFT code, r²SCAN single point, 2 runs (14 atoms): 8 s (45 k-points) and 15 s (6×6×6 k-mesh) on 4 vCPUs (AMD EPYC).", "Our DFT code, r²SCAN single point with band energies, 3 runs (14 atoms): from 8 s (45 k-points, bands at 12 k-points) to 14 s (45 k-points, bands at 58 k-points) on 4 vCPUs (AMD EPYC), summing to 33 s.", "Our DFT code, HSE06 single point with band energies (14 atoms, 105 k-points, bands at 3 k-points): 2.0 min on 16 vCPUs (AMD EPYC).", "Our DFT code, r²SCAN DFPT Γ-point phonons, permittivity and Born charges with their ground state (14 atoms, 5×5×5 k-mesh, further k-points of its own for the field's response): 86 s on 16 vCPUs (AMD EPYC).", "pydefect, finite-size charge corrections, 25 runs: 1 to 4 s each on 4 vCPUs (AMD EPYC), summing to 53 s.", "Our DFT code, r²SCAN+rVV10 single point, 7 runs (56 atoms, 1 k-point): from 17 s to 60 s (spin-polarised, charged cell) on 4 vCPUs (Intel Xeon), summing to 4.4 min.", "Our DFT code, r²SCAN+rVV10 single point with band energies, 2 runs (14 atoms, 105 k-points): 12 s (bands at 14 k-points) and 27 s (bands at 4 k-points) on 4 vCPUs (Intel Xeon).", "Its runs, timed or not, include those on the perfect crystal, and any on an element, but not those behind its hull of competing phases."]}}